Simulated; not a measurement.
{"formula": "Co4Ni4Pt5", "space_group": "I4/m", "property": "magnetic ground state among collinear orders", "method": {"name": "r²SCAN", "program": "dft", "known_error": "On metals of V to Ni other than oxides and halides in our tests, it told rightly whether a magnet has a net moment or is an antiferromagnet in 82 of 96, made strong magnets' net moments 14% too large on average, and gave moments to 13 of 22 that have no magnetic order. Its competing phases and elements may have used any of our builds. Put on one zero, their energies agreed within 0.13 meV per atom in nine of ten, but about one magnetic run in fifty ended in another state."}, "notes": ["The moments are spins alone, and a site's is that within a sphere whose radius is about 0.4 of its atom's shortest bond.", "A label such as Pt1 counts that element's sites, in the structure's order.", "The values with spin–orbit coupling rest on a further run, with no atom moved and the spins started along c. All the others leave it out.", "Moments that are too large can reverse the polarisation's sign, as they do in iron.", "r²SCAN puts the magnetic metals Cr, Fe and Co too low in energy beside many of their compounds, so one that has been made can seem unstable, most of all where that element is among its competing phases.", "In our tests r²SCAN made most magnetic metals' net moments too large, a few by over half. A weak moment can be several times too large, and even a large one may not be real."], "caution": "Some of these results are doubtful; see the notes after them.", "values": {"magnetic_order": "ferromagnetic", "kind_of_order_is_decided_in_this_method": true, "net_moment_μB_per_formula_unit": 13.2, "magnetisation_T": 0.93, "site_moments_μB": {"Co": 2.16, "Ni": 0.86, "Pt1": 0.35, "Pt2": 0.4}, "spin_polarisation_at_fermi_level_percent": -61, "with_spin_orbit": {"sizes_of_spin_moments_μB": {"Co": 2.14, "Ni": 0.84, "Pt": 0.37}, "net_spin_moment_μB_per_formula_unit": 12.93}, "without_it_on_the_same_k_points": {"sizes_of_spin_moments_μB": {"Co": 2.15, "Ni": 0.86, "Pt": 0.39}, "net_spin_moment_μB_per_formula_unit": 13.1}, "list_of_orders": [{"order": "parallel spins", "energy_meV_per_magnetic_atom": 0}, {"order": "spins opposed in none of the Ni–Ni pairs at 2.49 Å, none of the Co–Co pairs at 2.51 Å, none of the Ni–Ni pairs at 2.56 Å and half of the Co–Ni pairs at 2.61 Å (0.7 μB on Ni)", "energy_meV_per_magnetic_atom": 81}, {"order": "spins opposed in none of the Ni–Ni pairs at 2.49 Å, none of the Co–Co pairs at 2.51 Å, all of the Ni–Ni pairs at 2.56 Å and none of the Co–Ni pairs at 2.61 Å (0.2 μB on Ni)", "energy_meV_per_magnetic_atom": 94}, {"order": "spins opposed in all of the Ni–Ni pairs at 2.49 Å, all of the Co–Co pairs at 2.51 Å, half of the Ni–Ni pairs at 2.56 Å and none of the Co–Ni pairs at 2.61 Å (0.3 to 0.6 μB on Ni)", "energy_meV_per_magnetic_atom": 149}]}, "structure": {"cell": {"a": 9.418, "c": 3.726}, "sites": [["Co", "8h", 0.1618, 0.2344, 0], ["Ni", "8h", 0.0689, 0.6127, 0], ["Pt", "2a", 0, 0, 0], ["Pt", "8h", 0.293, 0.4643, 0]], "relaxed_in": "r²SCAN", "starting_structure": "a calculated one from the Alexandria database"}, "ground_state": {"method": "r²SCAN", "program": "dft", "energy_above_hull_meV_per_atom": 46}, "notes_on_the_results": {"notes": ["By their coarse meshes of k-points, the list's energies can be several meV off.", "The polarisation is averaged over about 0.1 eV, and is negative since it favours the minority spin.", "This is the lowest state found from 12 collinear starts. The list's distances and energies, per Co or Ni atom, are from rougher runs with fewer k-points, on the structure relaxed from parallel spins. With the two compared states relaxed and with the full k-points, the best other state lies 72 meV per Co or Ni atom higher. The list leaves out further states, from +115 up."]}}